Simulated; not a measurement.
{"formula": "C2H7N4O5PZn", "space_group": "P2_1/c", "property": "band gap", "method": {"name": "HSE06, without phonons or spin–orbit coupling, but for the values that name the coupling", "program": "dft"}, "notes": ["Coordinates of k are in the reciprocal axes of the conventional cell."], "values": {"band_gap_eV": 6.19, "gap_type": "direct", "valence_top_at": "Γ", "conduction_bottom_at": "Γ", "least_direct_gap_eV": 6.19, "band_gap_with_spin_orbit_eV": 6.19}, "structure": {"cell": {"a": 13.213, "b": 5.053, "c": 10.508, "beta": 97.06}, "sites": [["Zn", "4e", -0.0008, 0.1853, 0.1429], ["C", "4e", 0.3018, 0.194, 0.868], ["C", "4e", 0.3983, 0.69, 0.4629], ["P", "4e", 0.1268, 0.7008, 0.1189], ["O", "4e", 0.0411, 0.68, 0.6946], ["O", "4e", 0.1079, 0.0968, 0.5993], ["O", "4e", 0.1154, 0.6564, 0.4876], ["O", "4e", 0.2308, 0.7379, 0.6901], ["O", "4e", 0.4649, 0.688, 0.3893], ["N", "4e", 0.2173, 0.1673, 0.369], ["N", "4e", 0.3182, 0.5084, 0.4528], ["N", "4e", 0.3689, 0.2555, 0.7891], ["N", "4e", 0.395, 0.6396, 0.0593], ["H", "4e", 0.1725, 0.1929, 0.4402], ["H", "4e", 0.2088, 0.0042, 0.3105], ["H", "4e", 0.2557, 0.5565, 0.4966], ["H", "4e", 0.337, 0.651, 0.1158], ["H", "4e", 0.3567, 0.0817, 0.2336], ["H", "4e", 0.4332, 0.1465, 0.7914], ["H", "4e", 0.4462, 0.0116, 0.5719]], "relaxed_in": "r²SCAN+rVV10", "starting_structure": "a calculated one from the Materials Project"}, "ground_state": {"method": "r²SCAN+rVV10", "program": "dft", "energy_above_hull_meV_per_atom": 14, "band_gap_eV": 4.95, "magnetic_order": "none"}, "notes_on_the_results": {"notes": ["The valence bands are as high at the zone-boundary point k = (0.5, 0, −0.5), to within 0.01 eV.", "Spin–orbit coupling doesn't change the gap in r²SCAN on this structure, and so is taken not to change HSE06's."], "on_the_method": {"known_error": "In our tests on 19 crystals other than halides to which it gave over 6 eV, HSE06 missed the measured gap, mostly an edge of absorption, by 0.65 eV on average, and was usually too narrow."}}, "run_times": {"this_property": ["HSE06 single point with band energies (80 atoms, 8 k-points, bands at 7 k-points): 42 s on 32 vCPUs (AMD EPYC).", "r²SCAN single point, 2 runs (80 atoms): 15 s (16 k-points) and 21 s (60 k-points) on 16 vCPUs (AMD EPYC).", "r²SCAN single point with band energies, 2 runs (80 atoms, 16 k-points): 22 s (bands at 30 k-points) and 25 s (bands at 43 k-points) on 16 vCPUs (AMD EPYC).", "r²SCAN+SOC single point with band energies (80 atoms, 16 k-points, with a search for the band edges over many further k-points): 42 s on 16 vCPUs (AMD EPYC).", "Together these used 56 vCPU-minutes.", "Of these, the runs added for a study of the band edges with spin–orbit coupling (methods run: r²SCAN, r²SCAN+SOC) used 33 vCPU-minutes.", "A calculation may also rest on runs that weren't added for it."]}}